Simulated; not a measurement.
{"material": "TlSr2CaCu2O7", "space_group": "P4/mmm (123)", "method": "Plane-wave PAW DFT in our DFT code, on a perfect, fully ordered crystal, which may really be disordered, or stable only at another pressure or temperature. The main method, r²SCAN, relaxed it at 0 K within its space group, and searched its primitive cell for a lower electronic or magnetic state. Its Fermi surface is in r²SCAN, PBEsol, LAK (the meta-GGA of Lebeda, Aschebrock and Kümmel), HSE06 and r²SCAN with spin–orbit coupling, all from that structure and any moments, with no further search. Spin–orbit coupling is left out unless it's named. The interpolated bands were cut into sheets at a row of energies, for a thermal mean at 295 K, and Chambers's formula was summed over the electrons' semiclassical orbits on them, without magnetic breakdown. Except in any section on phonons, the scattering isn't calculated. Every state is assumed to have either the same mean free path λ or the same relaxation time, whose size then cancels from the weak-field Hall coefficient. The Hall tensors for assumed scattering in r²SCAN, PBEsol, LAK, HSE06 and r²SCAN with spin–orbit coupling, at 295 and 0 K, and any bands' parts of them, come instead from further runs, in which our own code summed the weak-field limit of Chambers's formula over the sheets' triangles, with no orbits. Those sheets were cut at the usual accuracy.", "definitions": "The Hall tensor R is that of E = (R B) × J, and is negative for electrons. Its mean is a third of its trace. The Hall density is 1/|eR|, from that mean, and counts the carriers only for a single round pocket. ρλ is the resistivity times an equal path, and its mean is that of the mean conductivity. The Hall mobility is the size of the mean R over the mean resistivity, so in an anisotropic metal it mixes directions. It's left out where the anisotropy is extreme, or puts it above the mobility for every choice of axes. The ballistic conductance is per area of the named plane. x lies along a, y in the plane of a and b, and z at right angles to both.", "tests": "Our tests, as shares of a Hall tensor's largest component (or of 0.5e-10 m³/C, if that is more), for assumed scattering: in the main method, finer meshes and sheets moved about 4,000 metals' tensors at 0 K by a median 0.3%, about one in 100 by over 10%, and the worst by 56%. Our own sum over the triangles stands in for the orbits where the usual sheets failed, where ρλ differs over tenfold between directions, or where the tensors at 0 and 295 K lie very far apart. In PBEsol, VASP with BoltzTraP2 repeated 131 cells of up to 8 atoms within a median 2.5% for equal paths and 5% for equal times, though a tenth were over about 20% off, and the worst 73%. The finer settings moved the mean transverse magnetoresistance at 100 T nm by a median 0.3% of itself and up to 20%, where it's over 0.001%. HSE06's k-mesh is twice as coarse as the others', and neither it nor the phonons' meshes were tested.", "lab_check": "Our Hall coefficients missed their lab check, which was fixed beforehand for equal paths. In 15 nonmagnetic compounds at room temperature, two of them silicides and none an aluminide, the main method's differed from the measured ones by a median 59%, with one sign wrong, and 5 of 14 elements' signs were wrong too. For equal times the compounds' differed by 57%, with no sign wrong. With the phonons' own scattering they differed by 39%, with no sign wrong, in the 14 that gave a value. Most of the measurements are of films or were read off figures, and three doubtful ones were left out. Other studies of three of our worst misses, which we looked for only afterwards, differ from those used by up to tenfold and lie nearer to ours, so these figures may overstate our errors up to twofold.", "doubts": ["Some of these results are doubtful; see the notes after them."], "with_the_phonons'_scattering": "Its phonons weren't calculated, so its stability is unchecked too.", "Hall_coefficient_at_295_K_for_assumed_scattering_1e-10_m3_C": {"r²SCAN": {"equal_mean_free_paths": {"field along a": -12.0, "field along c": -0.67, "mean": -8.23}, "equal_relaxation_times": {"field along a": -20.5, "field along c": 2.91, "mean": -12.7}}, "PBEsol": {"equal_mean_free_paths": {"field along a": -9.32, "field along c": 0.125, "mean": -6.17}, "equal_relaxation_times": {"field along a": -17.1, "field along c": 2.92, "mean": -10.4}}, "LAK": {"equal_mean_free_paths": {"field along a": -15.2, "field along c": -0.583, "mean": -10.3}, "equal_relaxation_times": {"field along a": -21.9, "field along c": 2.78, "mean": -13.7}}, "HSE06": {"equal_mean_free_paths": {"field along a": -24.7, "field along c": -0.493, "mean": -16.6}, "equal_relaxation_times": {"field along a": -21.4, "field along c": 2.46, "mean": -13.4}}, "r²SCAN with spin–orbit coupling": {"equal_mean_free_paths": {"field along a": -11.7, "field along c": -0.8, "mean": -8.09}, "equal_relaxation_times": {"field along a": -19.4, "field along c": 2.93, "mean": -12.0}}}, "its_mean_for_equal_paths": {"sign": "All 5 methods with a value have it negative, though they share that assumption.", "range_across_methods_1e-10_m3_C": 10.4, "as_percent_of_their_mean_size": 110.0}, "from_that_mean": {"r²SCAN": {"sign": "as of electrons", "Hall_density_1e22_per_cm3": 0.758, "Hall_density_per_atom": 0.0987, "Hall_mobility_for_each_nm_of_path_cm2_V_s": 2.17}, "PBEsol": {"sign": "as of electrons", "Hall_density_1e22_per_cm3": 1.01, "Hall_density_per_atom": 0.132, "Hall_mobility_for_each_nm_of_path_cm2_V_s": 1.66}, "LAK": {"sign": "as of electrons", "Hall_density_1e22_per_cm3": 0.606, "Hall_density_per_atom": 0.0789}, "HSE06": {"sign": "as of electrons", "Hall_density_1e22_per_cm3": 0.375, "Hall_density_per_atom": 0.0489}, "r²SCAN with spin–orbit coupling": {"sign": "as of electrons", "Hall_density_1e22_per_cm3": 0.771, "Hall_density_per_atom": 0.1, "Hall_mobility_for_each_nm_of_path_cm2_V_s": 2.13}}, "by_band_in_r²SCAN_for_equal_paths": {"about": "The bands near the Fermi level, upwards in energy, but for those with next to no part. Two that a screw axis sticks together on a face of the zone count as one.", "bands": [{"percent_of_the_conductivity": 0.0, "part_of_the_mean_Hall_coefficient_1e-10_m3_C": 0.008}, {"percent_of_the_conductivity": 64.3, "part_of_the_mean_Hall_coefficient_1e-10_m3_C": -6.76}, {"percent_of_the_conductivity": 35.7, "part_of_the_mean_Hall_coefficient_1e-10_m3_C": -1.48}]}, "magnetoresistance": {"about": "The rise of the resistivity in a field, in % and to no finer than 0.001, for equal paths. It depends only on the field times the path. A mean is over fields and currents along x, y and z. These values have no lab check.", "transverse_mean": {"r²SCAN": {"100 T nm": 0.78, "1000 T nm": 36.0}, "PBEsol": {"100 T nm": 0.71, "1000 T nm": 33.0}, "LAK": {"100 T nm": 0.8, "1000 T nm": 37.0}, "HSE06": {"100 T nm": 0.93, "1000 T nm": 39.0}, "r²SCAN with spin–orbit coupling": {"100 T nm": 0.8, "1000 T nm": 36.0}}, "longitudinal_mean": {"r²SCAN": {"100 T nm": 0.21, "1000 T nm": 10.0}, "PBEsol": {"100 T nm": 0.16, "1000 T nm": 7.2}, "LAK": {"100 T nm": 0.27, "1000 T nm": 13.0}, "HSE06": {"100 T nm": 0.63, "1000 T nm": 22.0}, "r²SCAN with spin–orbit coupling": {"100 T nm": 0.2, "1000 T nm": 9.9}}, "in_r²SCAN_at_100_T_nm": {"field along x": {"current along x": 0.022, "current along y": 0.078, "current along z": 2.0}, "field along y": {"current along x": 0.078, "current along y": 0.022, "current along z": 2.0}, "field along z": {"current along x": 0.22, "current along y": 0.22, "current along z": 0.57}}}, "Fermi_surface": {"r²SCAN": {"rho_lambda_1e-16_ohm_m2": {"along a": 26.2, "along c": 408.0, "mean": 38.0}, "mean_speed_1e5_m_s": 4.88, "ballistic_conductance_1e15_S_m2": {"(001)": 0.0328, "(100)": 0.246, "(110)": 0.24, "(101)": 0.238, "(111)": 0.235}}, "PBEsol": {"rho_lambda_1e-16_ohm_m2": {"along a": 26.2, "along c": 217.0, "mean": 37.1}, "mean_speed_1e5_m_s": 4.45, "ballistic_conductance_1e15_S_m2": {"(001)": 0.0476, "(100)": 0.246, "(110)": 0.243, "(101)": 0.239, "(111)": 0.238}}, "LAK": {"rho_lambda_1e-16_ohm_m2": {"along a": 25.8, "along c": 725.0, "mean": 38.1}, "mean_speed_1e5_m_s": 4.99, "ballistic_conductance_1e15_S_m2": {"(001)": 0.0243, "(100)": 0.25, "(110)": 0.241, "(101)": 0.24, "(111)": 0.236}}, "HSE06": {"rho_lambda_1e-16_ohm_m2": {"along a": 25.3, "along c": 3220.0, "mean": 37.8}, "mean_speed_1e5_m_s": 6.54, "ballistic_conductance_1e15_S_m2": {"(001)": 0.0121, "(100)": 0.259, "(110)": 0.243, "(101)": 0.247, "(111)": 0.237}}, "r²SCAN with spin–orbit coupling": {"rho_lambda_1e-16_ohm_m2": {"along a": 26.3, "along c": 363.0, "mean": 38.0}, "mean_speed_1e5_m_s": 4.87, "ballistic_conductance_1e15_S_m2": {"(001)": 0.0341, "(100)": 0.246, "(110)": 0.239, "(101)": 0.237, "(111)": 0.234}}}, "at_0_K": {"Hall_coefficient_1e-10_m3_C": {"r²SCAN": {"equal_mean_free_paths": {"field along a": -8.22, "field along c": -0.593, "mean": -5.68}, "equal_relaxation_times": {"field along a": -21.0, "field along c": 2.91, "mean": -13.0}}}, "largest_change_of_a_component_with_finer_meshes_and_sheets_in_r²SCAN": {"equal_mean_free_paths": {"1e-10_m3_C": 0.3, "percent_of_the_largest_component": 3.6}, "equal_relaxation_times": {"1e-10_m3_C": 0.47, "percent_of_the_largest_component": 2.2}}}, "copper_calculated_likewise": {"Hall_coefficient_at_295_K_1e-10_m3_C": {"with_the_phonons'_scattering": {"r²SCAN": -0.399, "PBEsol": -0.389, "RPBE": -0.477}, "equal_mean_free_paths": {"r²SCAN": -0.357, "PBEsol": -0.358, "LAK": -0.35, "HSE06": -0.375}, "equal_relaxation_times": {"r²SCAN": -0.452, "PBEsol": -0.453, "LAK": -0.444, "HSE06": -0.472}}, "transverse_magnetoresistance_at_100_T_nm_percent": {"r²SCAN": 0.027, "PBEsol": 0.027, "LAK": 0.027, "HSE06": 0.028}}, "structure_in_r²SCAN": {"conventional_cell": {"lengths_A": [3.7347, 3.7347, 12.1359], "angles_deg": [90.0, 90.0, 90.0]}, "primitive_vectors_A": [[3.7347, 0.0, 0.0], [0.0, 3.7347, 0.0], [0.0, 0.0, 12.1359]], "fractional_sites": [["Tl", 0.0, 0.0, 0.0], ["Sr", 0.5, 0.5, 0.2091], ["Sr", 0.5, 0.5, 0.7909], ["Ca", 0.5, 0.5, 0.5], ["Cu", 0.0, 0.0, 0.3599], ["Cu", 0.0, 0.0, 0.6401], ["O", 0.5, 0.5, 0.0], ["O", 0.0, 0.0, 0.1716], ["O", 0.0, 0.0, 0.8284], ["O", 0.0, 0.5, 0.3717], ["O", 0.5, 0.0, 0.3717], ["O", 0.0, 0.5, 0.6283], ["O", 0.5, 0.0, 0.6283]]}, "notes_on_the_results": {"doubts": ["In HSE06 the program warned of a possible lower state, with a gap or unpaired spins, though true metals can get that warning too. None was searched for.", "For a field along at least one axis, the Hall coefficient's sign depends on the scattering.", "In r²SCAN its ρλ differs 16-fold between directions, so a polycrystal's Hall coefficient can lie far from this mean.", "In LAK and HSE06 it conducts so poorly in some direction that the Hall components with the current or the Hall voltage along it, and so their mean, may be numerically unsure."]}, "run_times": ["r²SCAN relaxation of the crystal, with a search for lower electronic states, in our DFT code (13 atoms): 184 s on 32 vCPUs (AMD EPYC).", "r²SCAN Fermi sheets at 295 K, with their orbits in a magnetic field, in our DFT code (13 atoms): 28 s on 16 vCPUs (Intel Xeon).", "r²SCAN Fermi sheets at 0 K, with their orbits in a magnetic field, in our DFT code, 2 runs (13 atoms): 40 to 49 s each on 16 vCPUs (Intel Xeon).", "PBEsol Fermi sheets at 295 K, with their orbits in a magnetic field, in our DFT code (13 atoms): 40 s on 16 vCPUs (AMD EPYC).", "LAK Fermi sheets at 295 K, with their orbits in a magnetic field, in our DFT code (13 atoms): 43 s on 16 vCPUs (Intel Xeon).", "HSE06 Fermi sheets at 295 K, with their orbits in a magnetic field, in our DFT code (13 atoms): 105 s on 16 vCPUs (Intel Xeon).", "r²SCAN with spin–orbit coupling Fermi sheets at 295 K, with their orbits in a magnetic field, in our DFT code (13 atoms): 104 s on 16 vCPUs (Intel Xeon).", "r²SCAN Fermi sheets at 295 K, for the sum over their triangles, in our DFT code (13 atoms): 32 s on 16 vCPUs (AMD EPYC).", "PBEsol Fermi sheets at 295 K, for the sum over their triangles, in our DFT code (13 atoms): 100 s on 16 vCPUs (AMD EPYC).", "LAK Fermi sheets at 295 K, for the sum over their triangles, in our DFT code (13 atoms): 85 s on 16 vCPUs (Intel Xeon).", "HSE06 Fermi sheets at 295 K, for the sum over their triangles, in our DFT code (13 atoms): 269 s on 16 vCPUs (AMD EPYC).", "r²SCAN with spin–orbit coupling Fermi sheets at 295 K, for the sum over their triangles, in our DFT code (13 atoms): 185 s on 16 vCPUs (AMD EPYC).", "r²SCAN Fermi sheets at 0 K, for the sum over their triangles, in our DFT code (13 atoms): 65 s on 16 vCPUs (Intel Xeon)."]}